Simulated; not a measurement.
{"formula": "MnAl2I2Br6", "space_group": "C2/m", "property": "refractive index and optical absorption", "method": {"name": "r²SCAN+U+rVV10 by independent particles, moved to HSE06's gap, without excitons, local fields, phonons or spin–orbit coupling", "program": "dft", "known_error": "We have no test on magnets, and in our tests on 54 other crystals with direct gaps over 1.2 eV, it missed the refractive index measured below the gap by 3% on average."}, "notes": ["In a magnet one shift for all transitions is crude, and those within an ion's own shell, which colour many such crystals, are missing. Local fields would lower the index and the absorption most for light polarised perpendicular to its chains. If p, d or f levels of I form a band edge, spin–orbit coupling mixes them, which can brighten a weak or forbidden transition, though not one that parity forbids, and can shrink the spread between polarisations.", "Spin–orbit coupling, which is left out, narrows the band gap by an estimated 0.15 eV, and may move the onsets by as much.", "The onsets share the error of HSE06's gap. We have no test on such salts of divalent manganese, and in our tests on ten ionic halides without moments, to which it gave 4 to 6 eV, HSE06 was 1.1 to 2.6 eV narrower than the measured band gap.", "The remaining notes are on the crystal's structure and ground state.", "In our tests on five chlorides and bromides, the gap in r²SCAN with a U was up to 1.5 eV too narrow.", "With spin–orbit coupling a gap in r²SCAN+U+rVV10 is usually too narrow, so it needn't be nearer the real one than the gap without.", "r²SCAN+U+rVV10 can choose the wrong magnetic order, or give one to a crystal that really has none."], "caution": "The crystal's structure or ground state is in some doubt; see the notes after the results.", "structure": {"cell": {"a": 13.672, "b": 8.251, "c": 6.596, "beta": 92.17}, "sites": [["Mn", "2a", 0, 0, 0], ["Al", "4i", 0.1744, 0, 0.637], ["I", "4i", 0.1811, 0, 0.2523], ["Br", "4i", 0.3324, 0, 0.7545], ["Br", "8j", 0.0833, 0.2193, 0.7567]], "relaxed_in": "r²SCAN+U+rVV10 (U = 1.7 eV on Mn)", "starting_structure": "a calculated one from the Open Quantum Materials Database"}, "values": {"refractive_index_at_long_wavelengths": 1.86, "electronic_permittivity": 3.45, "refractive_index_at_589_nm": 1.9, "refractive_index_at_589_nm_by_polarisation": {"along b": 1.83, "at 4° from a": 1.91, "nearly perpendicular to the ab plane": 1.96}, "birefringence_at_long_wavelengths": 0.109, "birefringence_at_589_nm": 0.126, "abbe_number": 29, "onset_of_direct_absorption_at_1_per_μm_eV": 4.65, "onset_above_band_gap_eV": 0.23, "onset_of_direct_absorption_at_10_per_μm_eV": 5.2, "direct_absorption_at_589_nm_per_μm": 0, "efficiency_of_an_ideal_solar_cell_0.5_μm_thick_by_direct_absorption_percent": 0.0}, "ground_state": {"method": "r²SCAN+U+rVV10", "program": "dft", "energy_above_hull_meV_per_atom": 21, "magnetic_order": "antiferromagnetic"}, "notes_on_the_results": {"notes": ["Every transition is moved up by 0.65 eV, which makes the least direct gap 4.44 eV, as in HSE06. The band gap in HSE06 is 4.42 eV, and without phonons nothing is absorbed between the two.", "The transition across r²SCAN+U+rVV10's least direct gap is weak: its Kane energy 2|p|²/m is 0.01 eV, as a mean over polarisations. The first transition at that point whose mean Kane energy is 1 eV or more lies 1.09 eV higher.", "Some polarisation reaches 1 per μm at 4.63 eV, and at 4.71 eV all of them do, a spread of 0.08 eV. The first polarisation lies at 37° from a and the last along b, 90° apart. In between, the strongest absorption falls back to 1.4 per μm, at 4.69 eV.", "Up to 11 eV, the mean ε₂, smoothed by 0.1 eV, has a peak of 5.8 at 8.7 eV.", "The remaining notes are on the crystal's structure and ground state.", "The crystal's relaxation moved far from the starting structure."]}, "run_times": {"this_property": ["HSE06 single point with band energies (22 atoms, 12 k-points, bands at 5 k-points, spin-polarised): 59 s on 32 vCPUs (Intel Xeon).", "r²SCAN+U+rVV10 single point with independent-particle optics (22 atoms, 48 k-points, 12-point k-mesh for the optics, 234 bands, k·p interpolation between the k-points, spin-polarised): 4.2 min on 16 vCPUs (Intel Xeon).", "r²SCAN+U+rVV10 single point with independent-particle optics (22 atoms, 48 k-points, 1 k-point for the optics, 70 empty bands, spin-polarised): 87 s on 16 vCPUs (Intel Xeon).", "Together these used 2.0 vCPU-hours."]}}